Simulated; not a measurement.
{"formula": "Ba3Zn2In3", "space_group": "C2/m", "property": "optical response and colour of a metal", "method": {"name": "r²SCAN", "program": "dft", "known_error": "In our tests on 21 metals, its reflectance near 633 nm missed the measured one by 4 percentage points in the median, but by 19 to 28 in copper, TiN and AuAl₂, and in an earlier test by 38 in VN."}, "notes": ["The spectrum is that of independent particles, without local fields or spin–orbit coupling. The free electrons' damping isn't calculated, but taken as 0.1 eV. The transitions between bands are smeared by 0.1 eV, and their lifetimes, which would smooth peaks and dips, are left out.", "A reflectance is a flat surface's at normal incidence, and the colour is that of its mirror reflection in daylight. They and ε are means over polarisations. The film is free-standing and has that mean ε, and the sunlight is AM1.5G. The sphere is far smaller than the wavelength, and a value for a range is a mean over photon energy. The dip is the lowest clear local minimum from 390 to 750 nm, and its place is only rough.", "The lowest plasmon is taken as the first energy at which ε₁ rises through zero with an ε₂ under 2, or under 5 if that zero is sharp. The strongest peak of energy loss can lie far higher. Over 8 eV ε₁ often grazes zero, so the plasmon can be many eV wide, and another zero could have counted. Its energy hasn't been tested against measurement."], "values": {"unscreened_plasma_energy_of_free_electrons_eV": 3.06, "least_unscreened_plasma_energy_over_polarisations_eV": 2.02, "polarisation_of_plasmon_and_onset": "in the direction in which the crystal conducts best", "lowest_plasmon_eV": 9.37, "interband_onset_eV": null, "reflectance_percent": {"450 nm": 45, "550 nm": 53, "633 nm": 58, "650 nm": 59}, "permittivity_at_633_nm": {"ε1": -6.3, "ε2": 14}, "dip_in_reflectance": {"wavelength_nm": 470, "reflectance_percent": 44}, "interband_ε2": {"0.5 eV": 60, "0.75 eV": 39, "1 eV": 29, "1.25 eV": 26, "1.5 eV": 22, "2 eV": 13, "3 eV": 8.7, "5 eV": 3.5}, "plasmonic_quality_−ε1/ε2_at_633_nm": 0.46, "colour_CIELAB": {"L*": 78, "a*": 1, "b*": 9, "C*": 9}, "sunlight_absorbed_by_an_opaque_piece_percent": 42, "daylight_through_a_10_nm_film_percent": 37, "width_of_hyperbolic_range_eV": 0.0, "absorption_of_a_small_sphere_in_water_um2_per_um3": {"400 to 700 nm": 25, "700 to 1350 nm": 6.1}, "mean_interband_ε2_from_800_to_2500_nm": 33}, "structure": {"cell": {"a": 19.746, "b": 4.459, "c": 6.115, "beta": 97.64}, "sites": [["Ba", "2a", 0, 0, 0], ["Ba", "4i", 0.1506, 0, 0.555], ["Zn", "4i", 0.2297, 0, 0.0842], ["In", "2d", 0, 0.5, 0.5], ["In", "4i", 0.3546, 0, 0.9321]], "relaxed_in": "r²SCAN", "starting_structure": "a calculated one from the Alexandria database"}, "ground_state": {"method": "r²SCAN", "program": "dft", "energy_above_hull_meV_per_atom": 67, "magnetic_order": "none"}, "notes_on_the_results": {"notes": ["The free electrons' plasma energy is 3.06 eV (4.0 along b, 2.9 at 9° from a and 2.0 nearly perpendicular to the ab plane). The plasmon is given for light polarised in the direction in which the crystal conducts best. That polarisation's ε₁ first rises through zero at 2.60 eV, but with an ε₂ of 8.7 that is too damped to count as a plasmon. The lowest zero that is sharp, or has little loss, is the plasmon at 9.37 eV.", "For light polarised in the direction in which the crystal conducts best, the ε₂ of the transitions between bands is already over 1 at 0.3 eV, the lowest energy that is looked at, so no onset is given. A clear window, in which it stays under 1 just above the plasmon, is looked for only where the plasmon lies under 5 eV.", "At 633 nm, depending on the polarisation, the reflectance runs from 56 to 63%, a contrast of 7 points.", "The absorption of a small sphere of it in water has no strong, clear peak between 0.5 and 5 eV, but rises to 145 μm² per μm³ by 5 eV. The sphere's plasmon needs ε₁ near −3.5 and a small ε₂.", "From 2.57 eV to 3.81 eV, ε₁ is negative for one polarisation and positive for another, and that is the widest of several such stretches. But to count as hyperbolic it has to be larger in size than ε₂ in both, and no such range is 0.05 eV wide. Within that stretch it comes nearest at 3.16 eV, where ε is −3.4 + 6.8i at 29° from a and 1.6 + 7.7i at 37° from c.", "The remaining notes are on the crystal's structure and ground state.", "Another structure of this formula, one from Alexandria in space group Cmcm, lies 25 meV per atom below the crystal."]}, "run_times": {"this_property": ["r²SCAN single point with independent-particle optics (8 atoms, 240 k-points, 120-point k-mesh for the optics, 135 bands, k·p interpolation between the k-points): 4.2 min on 4 vCPUs (Intel Xeon)."]}}